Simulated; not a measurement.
{"step": "SiCl3CH3* → CH3* + SiCl3*", "face": "hexagonal MoSi₂(10-11)", "about": "Part of a network of reactions for the thermal atomic layer deposition of MoSi2 on itself. The slab was cut from the crystal at rev-vdW-DF2's lattice (a = 4.612, c = 6.600 Å), and is 6.8 Å thick, with its lowest 45% of atoms held and Si outermost. In rev-vdW-DF2 it had the lowest surface energy, by only 0.7%, of 24 endings of 6 low-index faces that aren't polar, each in its smallest cell, at chemical potentials midway between those of the film's equilibria with its two neighbouring solids. In rev-vdW-DF2's tests of this slab with Cl, CO and an adatom, a finer k-mesh than the energies' moved an energy of adsorption by up to 0.02 eV (1.5%), a wider cell (where the site was the same) by 0.02 eV (1.3%), and more held layers by 0.03 eV (2.0%), where the percentages are of those energies' mean size. The solid MoSi2 of a cycle's reactions is the usual form, against which this one's static energy is +0.028 eV an atom in rev-vdW-DF2. The film is taken to be this form of the crystal, though it may grow in another, or be amorphous.", "method": "Plane-wave PAW DFT in our DFT code. rev-vdW-DF2 made the structures and vibrations, from starts that learned potentials proposed, and r²SCAN+rVV10, optB88-vdW and RPBE are single points on those structures. optB88-vdW is close kin to rev-vdW-DF2, so their agreement shows little, and RPBE has no dispersion, so it binds large fragments too weakly. A star marks what is adsorbed. Each fragment is alone in its cell on a clean face, where a film that grows is crowded and rough. Energies are electronic, with no zero-point energy unless they say so. The slab is Mo18Si42, with its lowest 27 atoms held, in a cell of 1.07 nm² by 25 Å, with a dipole correction. Its k-mesh is 2×2 shifted for structures and 3×3 for energies, which are extrapolated from a Gaussian smearing of 0.2 eV. Each energy had a search for lower electronic states. rev-vdW-DF2's also tested for a magnet, and the other methods have spin only where it found one. Wavenumbers are with the slab held still, so by the reduced mass the stretch of a bond to one of its atoms is too low, by up to about half where that atom is much the lighter. Reactants and products are each at their lowest found, and apart, from runs that aren't among those timed here. For a metal complex that any cycle doses, a whole silane, H2, O2, O3 and N2O, that is only among the forms in which it lands from the gas. Free molecules and solids were relaxed in rev-vdW-DF2 too, in cells and meshes of their own, and each method has one cutoff for them and the slab. Atoms count as bonded within 1.22 times the sum of their covalent radii plus 0.1 Å, and hollows of different stacking aren't told apart.", "search": "The learned potential PET-MAD began 18 scans and 40 guesses with the bonds half made, and refined the lowest, which it also tried at 24 other places. Another learned potential climbed from 32 copies of the lowest tops. DFT tried 3 of the lowest paths, and a lower one may exist. Moves between sites and conformers are taken to be faster than the step. One calculator jumped between all these structures, which is the likely cause of any warning on its trajectory's energy.", "known_errors": ["Against 15 barriers of small molecules on Ru, Rh, Ir and NiAl, derived from measurements (three are those of functionals that match molecular beams, one of them RPBE), the mean absolute error was 0.41 eV (46% of the mean size) in rev-vdW-DF2, 0.50 (55%) in r²SCAN+rVV10, 0.35 (39%) in optB88-vdW and 0.16 (18%) in RPBE. On average rev-vdW-DF2 put the 7 from the gas 0.56 eV (77%) too low, the 5 splittings on the surface 0.29 eV (31%) too low and the 3 recombinations 0.28 eV (22%) too high. In rev-vdW-DF2, 29 differences between them of over 0.2 eV (0.87 on average) were 58% off, and 86% had the right sign. So rev-vdW-DF2 missed our pass mark (0.2 eV and 25%, with differences under 50% off and 85% right in sign). RPBE met it. Trends between faces are barely tested. No measured case had a halogen, a precursor or a large ligand, or was on Mo or a silicide.", "A random 162 steps were searched again on PET-MAD alone, about three times as hard and from another seed. In rev-vdW-DF2 its top was over 0.1 eV lower (about 14% of a typical barrier) in 24, and that much higher in 11. Only 10 of the lower ones were converged saddles that lead to the products, and those were at most 0.5 eV lower.", "As a test of the program alone, VASP made r²SCAN+rVV10 single points on the same structures for 1099 steps of smaller fragments without spin. Its barriers differed from our DFT code's by a mean 0.004 eV (0.6% of their mean size), and by at most 0.03."], "outcome": "The top is a saddle that was converged on DFT's forces, with a negative curvature along its mode. DFT relaxations from its two sides gave the structures before and after it. Those could stop at 0.05 eV/Å, so either may be a shelf and no true minimum.", "top_above_the_reactants_eV": {"rev-vdW-DF2": 2.14, "r²SCAN+rVV10": 2.17, "optB88-vdW": 2.16, "RPBE": 2.3, "range": "0.16 eV, 7% of their mean size (0.03 eV without RPBE)"}, "top_above_the_free_molecule_eV": {"rev-vdW-DF2": 1.67, "r²SCAN+rVV10": 1.7, "optB88-vdW": 1.58, "RPBE": 2.5, "range": "0.92 eV, 49% of their mean size (0.12 eV without RPBE)", "signs": "agree"}, "reaction_energy_eV": {"rev-vdW-DF2": -0.24, "r²SCAN+rVV10": -0.29, "optB88-vdW": -0.19, "RPBE": 0.09, "range": "0.38 eV, 188% of their mean size (0.10 eV without RPBE)", "signs": "differ, but only by RPBE's"}, "rates": {"about": "By transition-state theory, at kT/h over the highest in free energy of the top and the two sides, with no tunnelling, diffusion or count of equivalent paths. Where two fragments meet, a constant is per site, and is to be multiplied by both coverages. The adsorbate's atoms vibrate harmonically on a rigid slab, with imaginary modes and those under 50 cm⁻¹ raised to that, which understates the entropy of what is loosely bound.", "°C": [200, 300, 400], "forward": {"rev-vdW-DF2_zero_point_change_to_the_top_eV": -0.07, "rev-vdW-DF2_prefactor_over_the_top_at_300_°C_per_s": "8.3e+12", "log10_rate_constant_per_s": {"rev-vdW-DF2": [-9.2, -5.2, -2.5], "r²SCAN+rVV10": [-9.5, -5.5, -2.8], "optB88-vdW": [-9.4, -5.4, -2.7], "RPBE": [-10.9, -6.7, -3.7], "range": [1.7, 1.5, 1.2], "range_without_RPBE": [0.3, 0.3, 0.3]}}, "backward": {"rev-vdW-DF2_zero_point_change_to_the_top_eV": -0.05, "rev-vdW-DF2_prefactor_over_the_top_at_300_°C_per_s": "2.8e+13", "log10_rate_constant_per_s": {"rev-vdW-DF2": [-11.4, -7.0, -3.9], "r²SCAN+rVV10": [-12.3, -7.8, -4.6], "optB88-vdW": [-11.0, -6.7, -3.7], "RPBE": [-9.6, -5.6, -2.7], "range": [2.7, 2.2, 1.9], "range_without_RPBE": [1.3, 1.1, 0.9]}}, "from_the_gas": {"about": "Of an ideal gas that is trapped at every collision, and then either leaves or takes this step, on 15 sites a nm².", "collisions_per_site_and_s_at_10_Pa": [6600.0, 6000.0, 5500.0], "log10_chance_per_collision": {"rev-vdW-DF2": [-20.9, -17.6, -15.3], "r²SCAN+rVV10": [-21.1, -17.9, -15.5], "optB88-vdW": [-19.9, -16.8, -14.6], "RPBE": [-29.7, -25.0, -21.6], "range": [9.8, 8.2, 7.0], "range_without_RPBE": [1.2, 1.1, 0.9]}}}, "in_rev-vdW-DF2": {"apart": {"SiCl3CH3*": "no bond to the slab", "CH3*": "C to 1 Si", "SiCl3*": "Si to 1 Si"}, "along_the_path": {"before": {"eV_against_the_top_on_the_structures_mesh": -2.12, "parting_C1–Si5_Å": 1.85, "bonded": "no bond to the slab"}, "top": {"eV_against_the_top_on_the_structures_mesh": 0.0, "parting_C1–Si5_Å": 2.5, "bonded": "C to 1 Si"}, "after": {"eV_against_the_top_on_the_structures_mesh": -2.3, "parting_C1–Si5_Å": 3.81, "bonded": "C to 1 Si; H to 1 Mo; Si to 1 Si"}}, "at_the_top": {"bonds_to_the_slab_Å": {"C1–Si(s)": [2.09]}, "own_bonds_Å": {"C1–H2": 1.1, "C1–H3": 1.1, "C1–H4": 1.1, "Si5–Cl6": 2.08, "Si5–Cl7": 2.08, "Si5–Cl8": 2.07}, "bader_charge_e": -0.39, "bader_charges_e": {"C1": -0.59, "H2": 0.06, "H3": 0.07, "H4": 0.06, "Si5": 2.15, "Cl6": -0.71, "Cl7": -0.72, "Cl8": -0.71}, "work_function_eV": {"clean": 5.07, "with_it": 4.94}, "moment_of_the_cell_μB": 0.58, "largest_move_of_a_slab_atom_Å": 0.68, "wavenumbers_cm-1": "351i 10 23 29 35 58 75 114 146 152 200 230 240 394 517 533 825 884 936 1300 1331 2859 3018 3068", "structure_Å": "C1 0.00 0.00 1.56; H2 0.72 -0.71 1.11; H3 -0.52 -0.32 2.47; H4 0.21 1.08 1.49; Si5 1.94 -0.05 3.13; Cl6 3.68 1.07 2.87; Cl7 2.46 -2.06 3.12; Cl8 1.15 0.42 4.99; Si(s) -1.55 -0.31 0.18"}}, "notes": ["SiCl3CH3* is taken as it lands from the gas, with no full bond from its Si to the slab. A form with one may be much lower, and may be the one in which it lands on another face.", "In RPBE the reactant lies above the free molecule at this structure, so that method's rates here mean little."], "run_times": ["a search for a fragment's poses with the learned potential PET-MAD (68 atoms): 460 s on 16 vCPUs (AMD EPYC).", "a search for a step's saddles with the learned potential PET-MAD (68 atoms): 1,976 s on 16 vCPUs (Intel Xeon).", "rev-vdW-DF2 search for a saddle and its ends in our DFT code, with the learned potential PET-MAD choosing the steps, 2 runs (68 atoms): 488 to 913 s each on 16 vCPUs (Intel Xeon).", "rev-vdW-DF2 relaxation of a slab in our DFT code (60 atoms): 35 s on 16 vCPUs (Intel Xeon).", "rev-vdW-DF2 single point on a slab in our DFT code, with a search for lower electronic states, 3 runs (60 to 68 atoms): 21 to 368 s each on 16 vCPUs (AMD EPYC, Intel Xeon).", "r²SCAN+rVV10 single point on a slab in our DFT code, with a search for lower electronic states, 2 runs (60 to 68 atoms): 94 to 1,312 s each on 16 vCPUs (Intel Xeon).", "optB88-vdW single point on a slab in our DFT code, with a search for lower electronic states, 2 runs (60 to 68 atoms): 38 to 272 s each on 16 vCPUs (AMD EPYC, Intel Xeon).", "RPBE single point on a slab in our DFT code, with a search for lower electronic states, 2 runs (60 to 68 atoms): 33 to 290 s each on 16 vCPUs (Intel Xeon).", "searches for saddles and their ends with a learned potential, and not DFT (68 atoms): 27 s on one shared H100.", "rev-vdW-DF2 force constants of an adsorbate by finite differences in our DFT code, 2 runs (68 atoms): 224 to 493 s each on 16 vCPUs (AMD EPYC)."]}